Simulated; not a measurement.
{"formula": "Na2UPu2S6", "space_group": "C2/m", "property": "Bader charges", "method": {"name": "r²SCAN+rVV10, with Bader's analysis of the density", "program": "our DFT code", "known_error": "In our tests on over 100 crystals, our DFT code's and VASP's mean charges of an element differed by 0.01 e in the median, and by about 0.3 e at most, in perchlorates, where our DFT code's match a calculation with all the electrons."}, "notes": ["A Bader charge is not an oxidation state: in a salt it's usually smaller, and in an alloy it also counts how the atoms share the space.", "Our own script averages the atoms' charges, and gives any maximum of the density on a bond between two like atoms of a non-metal or metalloid to those atoms.", "The values leave out spin–orbit coupling.", "The remaining notes are on the crystal's structure and ground state.", "A partly filled 5f shell has several states in r²SCAN, and a calculation can end in one that is up to 0.1 eV per atom above the lowest, with another gap and another ranking of the magnetic orders.", "The ground state's moments on uranium and plutonium are the spins alone, without the orbital moments that spin–orbit coupling brings. The real moments on uranium and plutonium, and their order, may be quite different, or they may vanish.", "r²SCAN puts the filled 5f levels of uranium and plutonium too high and the empty ones too low, so the real gap may be much wider than r²SCAN's.", "r²SCAN+rVV10 can choose the wrong magnetic order, or give one to a crystal that really has none."], "caution": "The crystal's structure or ground state is in some doubt; see the notes after the results.", "values": {"mean_charges_e": {"Na": 0.87, "U": 2.11, "Pu": 1.81, "S": -1.24}, "mean_basin_volumes_Å3": {"Na": 9.4, "U": 19.6, "Pu": 20.4, "S": 32.7}}, "structure": {"cell": {"a": 7.059, "b": 12.153, "c": 6.864, "beta": 109.84}, "sites": [["Na", "4g", 0, 0.1698, 0], ["U", "2c", 0, 0, 0.5], ["Pu", "4h", 0, 0.3364, 0.5], ["S", "4i", 0.2461, 0, 0.2706], ["S", "8j", 0.2355, 0.1644, 0.7251]], "relaxed_in": "r²SCAN+rVV10", "starting_structure": "a calculated one from the Alexandria database"}, "ground_state": {"method": "r²SCAN+rVV10", "program": "our DFT code", "energy_above_hull_meV_per_atom": 63, "magnetic_order": "ferromagnetic", "kind_of_order_is_decided_in_this_method": false}, "notes_on_the_results": {"notes": ["The remaining notes are on the crystal's structure and ground state.", "The magnetic order is undecided, since the lowest states are too close to rank with confidence.", "The gap depends on the order: in r²SCAN+rVV10 and on the same k-points, another state, with opposed spins and no net moment, has a gap that is 0.50 eV wider."]}, "run_times": {"this_property": ["Our DFT code, r²SCAN+rVV10 single point with Bader charges (11 atoms, 180 k-points, spin-polarised): 2.2 min on 16 vCPUs (Intel Xeon)."]}}